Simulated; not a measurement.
{"formula": "CaPt2Ga2", "space_group": "I4/mmm", "property": "electric field gradients and quadrupole couplings", "method": {"name": "r²SCAN", "program": "our DFT code", "known_error": "In our tests on 74 crystals, 83 quadrupole couplings of various elements lay typically 10% from the measured ones, and within 25% four times in five, though small ones can be far off."}, "notes": ["The gradients are for atoms at rest. Vzz is the tensor's principal value of largest size. A coupling is the size of eQVzz/h, for the isotope's tabulated quadrupole moment Q (Stone, IAEA, INDC(NDS)-0833, 2021). The gradients are calculated with harder PAW data than usual, which can change the gradients at elements other than Pt by about a tenth.", "Spin–orbit coupling is left out, which can move the gradients at and beside Pt. In our tests it moved some heavy elements' by next to nothing, and Bi's in Bi₂Se₃ by over half.", "The gradient at Pt is what is left of large parts that cancel. In our repeats of gradients over 0.3 × 10²¹ V/m² that passed our other checks, our DFT code's and VASP's sizes differed by over a quarter at 3 of 36 sites of Pd and 12 of 55 of Pt."], "caution": "Some of these results are doubtful; see the notes after them.", "structure": {"cell": {"a": 4.125, "c": 10.803}, "sites": [["Ca", "2a", 0, 0, 0], ["Pt", "4d", 0, 0.5, 0.25], ["Ga", "4e", 0, 0, 0.3825]], "relaxed_in": "r²SCAN", "starting_structure": "a calculated one from the Open Quantum Materials Database"}, "values": {"sites": {"Ca": {"Vzz_1e21_V_per_m2": -1.5, "asymmetry": 0.0, "isotope": "43Ca", "quadrupole_coupling_size_MHz": 1.48, "highest_NQR_line_MHz": 0.318}, "Ga": {"Vzz_1e21_V_per_m2": -1.64, "asymmetry": 0.0, "isotope": "69Ga", "quadrupole_coupling_size_MHz": 6.78, "highest_NQR_line_MHz": 3.39}}}, "ground_state": {"method": "r²SCAN", "program": "our DFT code", "energy_above_hull_meV_per_atom": 66, "magnetic_order": "none"}, "notes_on_the_results": {"notes": ["By Löwdin's projections, Pt's d orbitals hold 8.99 electrons, and dxy + dx²−y² − (dxz + dyz)/2 − dz² is −0.07, with z along the axis of Vzz. These counts move charge from anions to cations, so they compare only between sites with like neighbours, and to about 0.03 electron. A positive imbalance makes Vzz more positive, but uneven p orbitals, which aren't counted, often outweigh it.", "At Ca and Ga, a coarser mesh of k-points may change the gradient by up to a quarter, or by 0.04 × 10²¹ V/m² where it is small.", "The remaining notes are on the crystal's structure and ground state.", "The crystal lies 66 meV per atom above another structure of this formula, one from OQMD in space group P4/nmm."]}, "run_times": {"this_property": ["Our DFT code, r²SCAN single point with electric field gradients, 2 runs (5 atoms, 800 eV cutoff): 58 s (2,048 k-points) and 2.3 min (4,608 k-points) on 4 vCPUs (Intel Xeon).", "Our DFT code, r²SCAN single point (5 atoms, 972 k-points): 18 s on 4 vCPUs (Intel Xeon).", "Together these used 14 vCPU-minutes."]}}